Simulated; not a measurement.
{"formula": "TiNb6In", "space_group": "Pm-3", "property": "relaxed structure and formation energy", "method": {"name": "r²SCAN", "program": "dft", "known_error": "On alloys and other crystals with few anions or none in our tests, it missed measured formation enthalpies by 0.05 eV per atom and volumes by 1.5% on average. Its competing phases and elements may have used any of our builds. Put on one zero, their energies agreed within 0.13 meV per atom in nine of ten, but about one magnetic run in fifty ended in another state."}, "notes": ["A learned potential took the relaxation's first steps, and DFT finished it. No distortion of lower symmetry was looked for, except any that an order of spins or orbitals brings, so the crystal may be unstable against one.", "The hull is built from a list of measured and predicted phases of these elements, in the same method. Most of those were relaxed by a learned potential and then loosely by DFT, which in a few left the potential's cell as it was.", "In our tests the cohesive energies of 22 transition metals missed by 0.4 eV per atom on average, and a compound carries its elements' errors in proportion.", "The states at the Fermi level are averaged over about 0.1 eV.", "The formation energy is relative to ω-Ti (lower in r²SCAN than its usual form), bcc Nb and tetragonal In.", "Our list of phases has no other structure of this formula, so none was compared."], "values": {"formation_energy_eV_per_atom": -0.051, "energy_above_hull_meV_per_atom": 21, "cohesive_energy_eV_per_atom": 5.76, "band_gap_eV": 0.0, "states_at_fermi_level_per_eV_per_atom": 1.24, "unenhanced_sommerfeld_coefficient_mJ_per_K2_per_mol_of_atoms": 2.93, "density_g_per_cm3": 8.16, "volume_Å3_per_atom": 18.32, "magnetic_order": "none", "dimensions_of_bonding": 3, "is_polar": false, "nearest_neighbours_Å": {"Nb–Nb": 2.56, "Ti–Nb": 2.93, "Nb–In": 2.96}, "neighbours": {"Ti": "12 Nb at 2.93 Å [distorted icosahedron]", "Nb": "10 Nb (1 at 2.56, 1 at 2.71 and 8 at 3.23 Å), 2 Ti at 2.93 Å and 2 In at 2.96 Å", "In": "12 Nb at 2.96 Å [icosahedron]"}, "lowest_mixture_of_other_formulas": [{"formula": "Nb", "share_of_atoms": 0.625}, {"formula": "TiNbIn", "space_group": "P6_3/mmc", "share_of_atoms": 0.375, "formation_energy_eV_per_atom": -0.193, "structure_is_by_analogy": true}], "energy_above_that_mixture_meV_per_atom": 21}, "structure": {"cell": {"a": 5.273}, "sites": [["Ti", "1a", 0, 0, 0], ["Nb", "6f", 0.2432, 0, 0.5], ["In", "1b", 0.5, 0.5, 0.5]], "relaxed_in": "r²SCAN", "before_relaxation": {"source": "a calculated one from the Alexandria database", "space_group": "Pm-3", "cell": {"a": 5.295}, "sites": [["Ti", "1a", 0, 0, 0], ["Nb", "6f", 0.2442, 0, 0.5], ["In", "1b", 0.5, 0.5, 0.5]]}}, "notes_on_the_results": {"notes": ["No lower state came from starting with parallel or opposed spins."]}, "run_times": {"relaxation_and_ground_state": ["The learned potential PET-MAD, first guess at the structure, which DFT may not use (8 atoms): 11 s on 4 vCPUs (Intel Xeon).", "r²SCAN single point, 12 runs: from 6 s (8 atoms, 250 k-points, light settings) to 28 s (8 atoms, 250 k-points, spin-polarised, light settings) on 4 vCPUs, summing to 2.2 min.", "r²SCAN single point, 3 runs (16 atoms, spin-polarised, light settings): from 9 s (5×5×5 k-mesh) to 15 s (128 k-points) on 16 vCPUs, summing to 38 s.", "r²SCAN relaxation (8 atoms, 250 k-points, 6 steps): 18 s on 4 vCPUs (Intel Xeon).", "r²SCAN single point with band energies (8 atoms, 432 k-points, bands at 100 k-points): 12 s on 4 vCPUs (AMD EPYC).", "Together these used 22 vCPU-minutes."]}}